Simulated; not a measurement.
{"formula": "FrSc(SeO4)2", "space_group": "P-3", "property": "relaxed structure and formation energy", "method": {"name": "r²SCAN", "program": "dft", "known_error": "On oxides and halides in our tests, it missed measured formation enthalpies by 0.07 eV per atom and volumes by 1% on average."}, "notes": ["A learned potential took the relaxation's first steps, and DFT finished it. No distortion of lower symmetry was looked for, except any that an order of spins or orbitals brings, so the crystal may be unstable against one.", "The values with spin–orbit coupling rest on a further run, with no atom moved. All the others leave it out.", "The hull is built from a list of measured and predicted phases of these elements, in the same method. Most of those were relaxed by a learned potential and then loosely by DFT, which in a few left the potential's cell as it was.", "A label such as O1 counts that element's sites, in the structure's order.", "Our list of phases has no other structure of this formula, so none was compared.", "Nearly all the compounds of Fr from which the hull is built are copies of like elements' compounds, so a missing competing phase is likelier than usual.", "Francium has no stable isotope, so this crystal is radioactive.", "The gap in r²SCAN is typically 20 to 30% too narrow, by our tests."], "values": {"formation_energy_eV_per_atom": -1.651, "energy_above_hull_meV_per_atom": 0, "band_gap_eV": 4.83, "gap_is_direct": false, "least_direct_gap_eV": 4.91, "density_g_per_cm3": 4.19, "volume_Å3_per_atom": 18.28, "magnetic_order": "none", "formation_energy_with_spin_orbit_eV_per_atom": -1.649, "band_gap_with_spin_orbit_eV": 4.79, "least_direct_gap_with_spin_orbit_eV": 4.86, "dimensions_of_bonding": 3, "is_polar": false, "nearest_neighbours_Å": {"Se–O": 1.62, "Sc–O": 2.09, "Fr–O": 3.25}, "neighbours": {"Fr": "12 O (6 at 3.25 and 6 at 3.74 Å)", "Sc": "6 O at 2.09 Å [ScO₆ octahedron]", "Se": "4 O (1 at 1.62 and 3 at 1.65 Å) [SeO₄ tetrahedron]", "O1": "1 Se at 1.62 Å and 3 Fr at 3.25 Å", "O2": "1 Se at 1.65 Å, 1 Sc at 2.09 Å (Se–O–Sc 141°) and 1 Fr at 3.74 Å"}, "shortest_distances_of_other_pairs_Å": {"Fr–Se": 4.12}, "lowest_mixture_of_other_formulas": [{"formula": "Sc2(SeO4)3", "space_group": "P2_1/c", "share_of_atoms": 0.708, "formation_energy_eV_per_atom": -1.654, "structure_is_from": "the Materials Project"}, {"formula": "Fr2SeO4", "space_group": "Pnma", "share_of_atoms": 0.292, "formation_energy_eV_per_atom": -1.511, "structure_is_by_analogy": true}], "energy_above_that_mixture_meV_per_atom": -38}, "structure": {"cell": {"a": 5.263, "c": 9.144}, "sites": [["Fr", "1a", 0, 0, 0], ["Sc", "1b", 0, 0, 0.5], ["Se", "2d", "1/3", "2/3", 0.304], ["O", "2d", "1/3", "2/3", 0.1271], ["O", "6g", 0.0678, 0.3486, 0.3646]], "relaxed_in": "r²SCAN", "before_relaxation": {"source": "a guess, made by putting other elements into another crystal's structure, with its cell estimated from like compounds, by learned potentials and a fit to DFT's volumes", "space_group": "P-3", "cell": {"a": 5.293, "c": 9.023}, "sites": [["Fr", "1a", 0, 0, 0], ["Sc", "1b", 0, 0, 0.5], ["Se", "2d", "1/3", "2/3", 0.2989], ["O", "2d", "1/3", "2/3", 0.1183], ["O", "6g", 0.0684, 0.3478, 0.361]]}}, "notes_on_the_results": {"notes": ["Through its 6 O, Sc shares corners with 6 Se. Through its 4 O, Se shares corners with 3 Sc. That count leaves out Fr.", "The formation energy is relative to bcc Fr (a calculated form, as the solid has never been made), hcp Sc (ferromagnetic in r²SCAN, unlike the real metal; the moments lower that metal by about 40 meV per Sc atom), trigonal Se and O₂ molecules.", "The relaxed crystal is itself among the listed phases, one built by analogy with a form of CsScSe₂O₈.", "No moments survive from a start with parallel spins.", "The band gap is indirect, from A to M. The least direct gap lies at M."]}, "run_times": {"relaxation_and_ground_state": ["The learned potential PET-MAD, first guess at the structure, which DFT may not use (12 atoms): 17 s on 4 vCPUs (AMD EPYC).", "r²SCAN single point, 3 runs (12 atoms): from 10 s (36 k-points) to 30 s (48 k-points, spin-polarised) on 4 vCPUs (Intel Xeon), summing to 67 s.", "r²SCAN relaxation (12 atoms, 48 k-points, 7 steps): 61 s on 4 vCPUs (Intel Xeon).", "r²SCAN single point with band energies, 2 runs (12 atoms, 48 k-points): 16 s (bands at 23 k-points) and 23 s (bands at 53 k-points) on 4 vCPUs (Intel Xeon).", "r²SCAN+SOC single point with band energies (12 atoms, 36 k-points, bands at 9 k-points): 46 s on 16 vCPUs (Intel Xeon).", "Together these used 25 vCPU-minutes."]}}